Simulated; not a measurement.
{"fragment": "AlH2(N(CH3)3)", "formula": "AlC3H11N", "face": "γ-TiAl(110)", "about": "Part of a network of reactions for the thermal atomic layer deposition of TiAl on itself. The slab was cut from the crystal at rev-vdW-DF2's lattice (a = 2.808, c = 4.064 Å), and is 8.4 Å thick, with its lowest 57% of atoms held and Al outermost. Its indices are those of the usual four-atom cell, whose a is √2 times that one. In rev-vdW-DF2 it had the lowest surface energy, by only 1 to 3%, of 8 endings of 5 low-index faces that aren't polar, each in its smallest cell, at chemical potentials midway between those of the film's equilibria with its two neighbouring solids. In rev-vdW-DF2's tests of this slab with Cl, CO and an adatom, a finer k-mesh than the energies' moved an energy of adsorption by up to 0.02 eV (1.3%), a wider cell (where the site was the same) by 0.02 eV (1.4%), and more held layers by 0.09 eV (6.0%), where the percentages are of those energies' mean size. The film is taken to be this form of the crystal, though it may grow in another, or be amorphous. The clean slab has no moment in rev-vdW-DF2, but r²SCAN+rVV10 has a magnetic state that is 5 meV an atom lower, which isn't used.", "method": "Plane-wave PAW DFT. rev-vdW-DF2 made the structures and vibrations, from starts that learned potentials proposed, and r²SCAN+rVV10, optB88-vdW and RPBE are single points on those structures. optB88-vdW is close kin to rev-vdW-DF2, so their agreement shows little, and RPBE has no dispersion, so it binds large fragments too weakly. A star marks what is adsorbed. Each fragment is alone in its cell on a clean face, where a film that grows is crowded and rough. Energies are electronic, with no zero-point energy unless they say so. The slab is Al48Ti36, with its lowest 48 atoms held, in a cell of 1.37 nm² by 27.5 Å, with a dipole correction. Its k-mesh is 2×2 shifted for structures and 3×3 for energies, which are extrapolated from a Gaussian smearing of 0.2 eV. Each energy had a search for lower electronic states. rev-vdW-DF2's also tested for a magnet, and the other methods have spin only where it found one. Free molecules and solids were relaxed in rev-vdW-DF2 too, in cells and meshes of their own, and each method has one cutoff for them and the slab. Atoms count as bonded within 1.22 times the sum of their covalent radii plus 0.1 Å, and hollows of different stacking aren't told apart. Wavenumbers are with the slab held still, so by the reduced mass the stretch of a bond to one of its atoms is too low, by up to about half where that atom is much the lighter.", "search": "The learned potential PET-MAD relaxed 112 starts, which were made by docking it at random sites. It then tried 96 changes to the lowest. Another learned potential relaxed 144 more starts. DFT relaxed 5 of the proposed structures.", "known_errors": ["Against 9 binding energies of H, O and small molecules on Ru, Rh and Ir, derived from measurements, the mean absolute error was 0.33 eV (29% of the mean size) in rev-vdW-DF2, 0.49 (43%) in r²SCAN+rVV10, 0.33 (29%) in optB88-vdW and 0.29 (25%) in RPBE. In rev-vdW-DF2, all of them were too strong. RPBE's error is mostly that of NH₃ and two alkanes, which it binds too weakly or not at all. In rev-vdW-DF2, 7 differences between them of over 0.2 eV (0.61 on average) were 25% off, and 100% had the right sign. So rev-vdW-DF2 missed our pass mark (0.2 eV and 25%, with differences under 50% off and 85% right in sign). Trends between faces are barely tested. No measured case had a halogen, a precursor or a large ligand, or was on Mo or a compound.", "In all 26 whole reactions that were checked against tabulated enthalpies (of metal halides, carbonyls and RuO₄), all four methods put the way from the gaseous precursor to the film too far uphill, by a mean 1.6 to 1.9 eV a molecule (47% to 57% of the mean size). Their spread doesn't show this error, and how it's shared among the steps is unknown.", "A random 75 early fragments were searched again, about three times as hard and from another seed. In rev-vdW-DF2 that found a state over 0.1 eV lower (3% of a mean formation energy) in 6 of them, by at most 0.8 eV. The larger ones among them had had about 50 to 65 starts on PET-MAD, where later ones have 112."], "first_starts_that_became_something_else_on_PET-MAD": {"AlH(N(CH3)3)* + H*": 23, "Al(N(CH3)3)* + 2 H*": 4}, "formation_energy_eV": {"reaction": "Al(solid) + 3 CH4(g) + NH3(g) → AlH2(N(CH3)3)* + 2 H2(g)", "rev-vdW-DF2": 1.02, "r²SCAN+rVV10": 1.1, "optB88-vdW": 0.88, "RPBE": 2.46, "range": "1.58 eV, 116% of their mean size (0.22 eV without RPBE)", "signs": "agree"}, "in_rev-vdW-DF2": {"bonded": "Al to 4 Al and 1 Ti; H to 1 Al (×2)", "bonds_to_the_slab_Å": {"Al1–Al(s)": [2.61, 2.61, 3.07, 3.07], "Al1–Ti(s)": [2.65], "H15–Al(s)": [1.82], "H16–Al(s)": [1.82]}, "own_bonds_Å": {"Al1–N6": 2.1, "C2–N6": 1.49, "N6–C7": 1.48, "N6–C11": 1.48, "Al1–H15": 1.77, "Al1–H16": 1.77}, "bader_charge_e": -0.72, "bader_charges_e": {"Al1": 1.06, "C2": 0.28, "N6": -1.12, "C7": 0.27, "C11": 0.27}, "work_function_eV": {"clean": 4.29, "with_it": 3.13}, "d_band_centre_of_the_bonded_atoms_when_clean_eV": 1.13, "largest_move_of_a_slab_atom_Å": 0.18, "wavenumbers_cm-1": "51 62 70 124 156 176 251 257 290 301 308 336 416 416 489 548 583 797 976 979 1031 1035 1077 1083 1134 1209 1216 1223 1229 1229 1385 1386 1423 1426 1430 1436 1450 1451 1464 2913 2917 2928 2992 2993 3015 3024 3024 3049", "poses_and_their_eV_above_it_on_the_structures_mesh": [["Al to 4 Al and 1 Ti; H to 1 Al (×2)", 0.0], ["Al to 4 Al and 1 Ti; H to 1 Al (×2)", 0.15], ["Al to 2 Al and 2 Ti; H to 1 Ti; H to 1 Al", 0.16]], "structure_Å": "Al1 0.00 0.00 1.31; C2 0.00 -0.15 4.23; H3 0.00 0.30 5.24; H4 0.90 -0.77 4.11; H5 -0.88 -0.78 4.11; N6 -0.01 0.92 3.20; C7 1.20 1.77 3.37; H8 1.17 2.59 2.65; H9 2.10 1.16 3.20; H10 1.22 2.19 4.40; C11 -1.23 1.75 3.38; H12 -2.12 1.13 3.21; H13 -1.21 2.57 2.65; H14 -1.25 2.16 4.40; H15 1.41 -0.93 1.84; H16 -1.41 -0.93 1.84; Ti(s) 0.00 0.43 -1.30; Al(s) 2.11 -1.02 0.16; Al(s) -2.11 -1.01 0.16; Al(s) 2.06 1.81 -0.05; Al(s) -2.06 1.82 -0.05"}, "run_times": ["a search for a fragment's poses with the learned potential PET-MAD (100 atoms): 1,003 s on 16 vCPUs (Intel Xeon).", "relaxations with a learned potential, and not DFT (100 atoms): 29 s on one shared H100.", "rev-vdW-DF2 relaxation of a slab, 6 runs (84 to 100 atoms): 24 to 311 s each on 16 vCPUs (AMD EPYC, Intel Xeon).", "rev-vdW-DF2 single point on a slab, with a search for lower electronic states, 3 runs (84 to 100 atoms): 22 to 778 s each on 16 vCPUs (AMD EPYC, Intel Xeon).", "r²SCAN+rVV10 single point on a slab, with a search for lower electronic states, 2 runs (84 to 100 atoms): 122 to 328 s each on 16 vCPUs (AMD EPYC).", "optB88-vdW single point on a slab, with a search for lower electronic states, 2 runs (84 to 100 atoms): 37 to 99 s each on 16 vCPUs (AMD EPYC).", "RPBE single point on a slab, with a search for lower electronic states, 2 runs (84 to 100 atoms): 27 to 43 s each on 16 vCPUs (AMD EPYC).", "rev-vdW-DF2 force constants of an adsorbate by finite differences in the DFT code, 3 runs (100 atoms): 757 to 1,552 s each on 16 vCPUs (Intel Xeon)."]}